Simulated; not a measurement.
{"formula": "NiTa2O6", "space_group": "P4_2/mnm", "property": "sound speeds, the Debye temperature, and rough estimates of the thermal conductivity", "method": {"name": "Christoffel's equation for sound, starting from the crystal as relaxed in optB86b-vdW", "program": "VASP 6.6.1", "run_in": "optB86b-vdW", "by_quantity": ["Debye temperature, longitudinal speed of sound, transverse speed of sound: optB86b-vdW, from the elastic constants"], "in_general": "The elastic constants, from strained cells in the ground state's own method, give the speeds and the Debye temperature. Cahill's model gives the conductivity of a glass, and Slack's formula a rough one for the crystal, with no scattering calculated and the anharmonicity guessed from Poisson's ratio. In our test on 51 measured crystals, with r²SCAN's elastic constants, Slack's was typically off by a factor of 2.6, either way. The ground state's own program gives the stresses. Our own scripts fit the elastic constants to them, and apply the published formulas."}, "values": {"longitudinal_sound_speed_of_a_polycrystal_in_km/s": 6.09, "shear_sound_speed_of_a_polycrystal_in_km/s": 3.19, "Debye_mean_of_the_sound_speeds_in_km/s": 3.48, "highest_sound_speed_in_any_direction_in_km/s": 6.81, "lowest_sound_speed_in_any_direction_in_km/s": 2.11, "acoustic_impedance_of_a_polycrystal_in_MRayl": 51.1, "Debye_temperature_from_the_elastic_constants_in_K": 461, "least_lattice_thermal_conductivity_at_300_K_by_Cahill's_model_in_W/(m_K)": 1.16, "lattice_thermal_conductivity_at_300_K_by_Slack's_formula_in_W/(m_K)": 5.6}, "structure": {"cell": {"a": 4.745, "c": 9.079}, "sites": [["Ni", "2a", 0, 0, 0], ["Ta", "4e", 0, 0, 0.331], ["O", "4f", 0.3081, 0.3081, 0], ["O", "8j", 0.2973, 0.2973, 0.3272]], "relaxed_in": "optB86b-vdW", "starting_structure": "a measured one from the Crystallography Open Database"}, "notes_on_the_results": {"notes": ["Sound, from the elastic constants by VASP's optB86b-vdW: in a polycrystal 6.09 km/s lengthwise and 3.19 in shear, from a bulk modulus of 197 GPa, a shear modulus of 85.3 GPa and a density of 8.39 g/cm³. Its acoustic impedance is 51.1 MRayl.", "The three waves' speeds in km/s are 5.39, 4.67 and 3.17 along a; 6.62, 3.17 and 3.17 along c. Over all directions they range from 2.11 to 6.81.", "Debye temperature: 461 K, from a mean speed of 3.48 km/s, which is over the single crystal's directions and weights the slowest waves most.", "Cahill's model gives 1.16 W/(m K) at 300 K for the conductivity that its lattice would have as a glass, which is roughly the least that it could have.", "Slack's formula gives 5.6 W/(m K) at 300 K, for 18 atoms in the primitive cell and a Grüneisen parameter of 1.84, which is only guessed from Poisson's ratio, 0.31. No scattering of phonons was calculated."]}, "run_times": {"this_calculation": ["The learned potential PET-OMat, finite-difference Hessian to precondition DFT's relaxation, 7 runs (36 atoms): 15 to 23 s each on 4 vCPUs (Intel Xeon), summing to 2.5 min.", "VASP, optB86b-vdW relaxation in a fixed cell for the elastic constants, 7 runs (36 atoms, 54 k-points, spin-polarised): from 25 min (4 steps) to 74 min (6 steps) on 32 vCPUs, summing to 5.1 h.", "Together these used 162 vCPU-hours."]}}